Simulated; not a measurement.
{"formula": "Pt2Sb", "space_group": "C2/m", "property": "electric field gradients and quadrupole couplings", "method": {"name": "r²SCAN", "program": "dft", "known_error": "These runs use's own PAW data, which differ from the ground state's."}, "notes": ["The gradients are for atoms at rest. Vzz is the tensor's principal value of largest size. A coupling is the size of eQVzz/h, for the isotope's tabulated quadrupole moment Q (Stone, IAEA, INDC(NDS)-0833, 2021). A site's number counts its element's sites in the structure's order.", "Spin–orbit coupling is left out, which can move the gradients at and beside Pt and Sb. In our tests it moved some heavy elements' by next to nothing, and Bi's in Bi₂Se₃ by over half."], "caution": "Some of these results are doubtful; see the notes after them.", "structure": {"cell": {"a": 11.214, "b": 3.769, "c": 5.534, "beta": 109.11}, "sites": [["Pt", "4i", 0.0352, 0, 0.2681], ["Pt", "4i", 0.368, 0, 0.3217], ["Sb", "4i", 0.3177, 0, 0.8214]], "relaxed_in": "r²SCAN", "starting_structure": "a calculated one from the Alexandria database"}, "values": {"sites": {"Pt1": {"Vzz_1e21_V_per_m2": -8.0, "asymmetry": 0.33, "Vzz_axis": "along c"}, "Pt2": {"Vzz_1e21_V_per_m2": 5.75, "asymmetry": 0.01, "Vzz_axis": "at 60° to its shortest bond (to Sb)"}, "Sb": {"Vzz_1e21_V_per_m2": 5.33, "asymmetry": 0.1, "isotope": "121Sb", "quadrupole_coupling_size_MHz": 70.0, "highest_NQR_line_MHz": 21.0}}}, "ground_state": {"method": "r²SCAN", "program": "dft", "energy_above_hull_meV_per_atom": 64, "magnetic_order": "none"}, "notes_on_the_results": {"notes": ["By Löwdin's projections in the DFT code, Pt1's d orbitals hold 9.07 electrons, and dxy + dx²−y² − (dxz + dyz)/2 − dz² is +0.01, with z along the axis of Vzz; Pt2's d orbitals hold 9.05 electrons, and dxy + dx²−y² − (dxz + dyz)/2 − dz² is −0.05, with z along the axis of Vzz. These counts move charge from anions to cations, so they compare only between sites with like neighbours, and to about 0.03 electron. A positive imbalance makes Vzz more positive, but uneven p orbitals, which aren't counted, often outweigh it.", "The gradient at Pt1 and Pt2 is what is left of large parts that cancel.", "At Sb, a coarser mesh of k-points may change the gradient by up to a quarter, or by 0.04 × 10²¹ V/m² where it is small.", "We haven't compared a gradient at Pt1 and Pt2 with measurement, so the known error doesn't cover it.", "The remaining notes are on the crystal's structure and ground state.", "Another structure of this formula, one built by analogy with a form of PtSnSb, in space group Aea2, lies 59 meV per atom below the crystal."]}, "run_times": {"this_property": ["r²SCAN single point with electric field gradients (6 atoms, 4,096 k-points): 1.9 min on 16 vCPUs (Intel Xeon).", "r²SCAN single point with electric field gradients on a coarser k-mesh as a check (6 atoms, 1,944 k-points): 44 s on 4 vCPUs (Intel Xeon).", "r²SCAN single point (6 atoms, 972 k-points): 11 s on 16 vCPUs (Intel Xeon).", "Together these used 36 vCPU-minutes."]}}